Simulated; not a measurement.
{"formula": "CuRuO4", "space_group": "I4_1/a", "property": "plasma frequency and Fermi velocity", "method": {"name": "r²SCAN+U+rVV10 (U = 3 eV on Cu)", "program": "The DFT code and BoltzTraP2 26.3.1", "known_error": "In our tests on 28 metals, its plasma frequencies missed the measured ones by 13% in the median and were mostly too high, most of all in the magnets Fe and FeSn, at 1.7 and 2.6 times the measured."}, "notes": ["BoltzTraP2 interpolated the bands from 231 irreducible k-points. The sums over the Fermi surface are at 300 K, without spin–orbit coupling. The plasma frequency is Drude's, unscreened. All electrons are taken to have one mean free path λ, which isn't calculated. Correlations that make electrons heavier are left out."], "caution": "The crystal's structure or ground state is in some doubt; see the notes after the results.", "structure": {"origin_choice": 2, "cell": {"a": 4.69, "c": 12.42}, "sites": [["Cu", "4a", 0, 0.25, 0.125], ["Ru", "4b", 0, 0.25, 0.625], ["O", "16f", 0.2067, -0.0003, 0.6946]], "relaxed_in": "r²SCAN+U+rVV10 (U = 3 eV on Cu)", "starting_structure": "a calculated one from the Alexandria database"}, "values": {"plasma_frequency_eV": 2.55, "rms_fermi_velocity_1e5_m_per_s": 2.92, "resistivity_times_mean_free_path_1e-16_ohm_m2": 23.3, "lowest_plasma_frequency_eV": 1.76, "highest_plasma_frequency_eV": 2.87, "resistivity_times_mean_free_path_along_best_axis_1e-16_ohm_m2": 19.4, "resistivity_times_mean_free_path_along_worst_axis_1e-16_ohm_m2": 38.6}, "ground_state": {"method": "r²SCAN+U+rVV10", "program": "dft", "energy_above_hull_meV_per_atom": 153, "magnetic_order": "none"}, "notes_on_the_results": {"notes": ["The plasma frequency is 2.87 eV in the ab plane and 1.76 along c, with a root mean square of 2.55. On their own k-mesh, these sums have 0.33 states per eV and atom at the Fermi level.", "The resistivity times λ is 19.4 × 10⁻¹⁶ Ω m² in the ab plane and 38.6 along c, with a harmonic mean of 23.3.", "The remaining notes are on the crystal's structure and ground state.", "The crystal's relaxation moved far from the starting structure.", "Another structure of this formula, one from Alexandria in space group Pnc2, lies 102 meV per atom below the crystal.", "The crystal comes out as a metal with its U, which suits insulators: a U favours moments, and an order of charges or orbitals that would open a gap can be missed."]}, "run_times": {"this_property": ["r²SCAN+U+rVV10 single point with band energies, 3 runs (12 atoms, 864 k-points): from 11 s (bands at 92 k-points) to 22 s (bands at 320 k-points) on 16 vCPUs (AMD EPYC), summing to 49 s.", "BoltzTraP2, band interpolation and Boltzmann transport, 2 runs (12 atoms, 4 bands): 5 s (92 irreducible k-points) and 5 s (231 irreducible k-points) on 4 vCPUs (AMD EPYC).", "Together these used 14 vCPU-minutes."]}}